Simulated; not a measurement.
{"property": "adsorption energy", "adsorbate": "TiCl4", "adsorbate_name": "titanium tetrachloride", "adsorbate_formula": "Cl4Ti", "surface": "bare Rh(111)", "series": ["Adsorption of compounds of Ti on bare Rh(111), changing the ligands", "Adsorption of the compounds MCl4 on bare Rh(111), changing the central atom M", "Adsorption of TiCl4 on the close-packed faces of bare metals, changing the metal"], "definition": "The energy of the slab with one adsorbate, less those of the relaxed clean slab and the free adsorbate, so that a negative one means binding. It has no zero-point, thermal or spin–orbit term.", "method": "Plane-wave PAW DFT, with a dipole correction and Gaussian smearing of 0.2 eV, extrapolated to none. r²SCAN+rVV10 relaxed the slabs at a cutoff of 570 eV with a shifted 2×2 mesh, and their energies are single points with a Γ-centred 3×3 mesh. rev-vdW-DF2 and vdW-DF2 each relaxed the lowest structure and its references again, with no search of its own (so a looser form may be lower in it) and with the slab scaled to its own lattice, at 510 eV (570 for vdW-DF2). The free adsorbate is in a box, at Γ with 0.01 eV of smearing. The DFT code's cutoffs are the middle of a smooth edge, and its single points have its search for lower electronic states. The slab's runs have no spin, though r²SCAN+rVV10 would lower the clean one's free energy at this smearing by 0.10 eV by making it magnetic, which is probably an artefact.", "slab": "The slab was cut from the bulk crystal, with 4 atomic layers. The lowest 2 are held at the bulk's places. Its cell has 64 Rh, and one adsorbate on one side, which is 1.01 per nm².", "search": "The learned potential PET-MAD with D3 and another learned potential proposed poses from 208 starts and 48 further moves. DFT took a few steps in 10 trials, and went on to relax 4. The search was for the whole molecule, and didn't look for its reactions, whose products may lie much lower. Starts were put in contact, so a barrier may lie between the gas and a structure here.", "known_errors": "Against 16 measured energies of NH₃ and small organic molecules on Cu, Ag, Au and Pt, r²SCAN+rVV10 failed our check. It missed them by 0.22 eV on average (31% of their mean), always binding too strongly, and changes between like cases by 0.22 eV (42%). The other methods' errors in the energies were 11% in rev-vdW-DF2, 34% in vdW-DF2 and 55% in RPBE (4 cases). None of those adsorbates had Cl or Ti. Against the RPA on its own structures, on Cu, Ru, Mo and TiN, r²SCAN+rVV10 bound molecules more strongly by 0.42 eV on average (44%, in 38 cases), and atoms and radicals by 0.45 eV (12%, in 17). rev-vdW-DF2 did so by 21% and 13%. In 70 random cases, two searches that were at least as thorough as this one differed by over 0.05 eV in five (by up to 1.2 eV, or about 50%), and in a sixth only one of them found a minimum with the molecule whole. So a lower structure is missed in a few per cent or more. In 25 cases, 1.3 to 2 times the area moved the energy by 0.02 eV on average (1%), and 0.19 at most. On ten metallic faces two more held layers moved CO's and O's energies by 0.06 eV on average (2%), and by 0.13 at most.", "adsorption_energy_eV": {"r²SCAN+rVV10": -3.01, "rev-vdW-DF2": -2.43, "vdW-DF2": -1.36}, "agreement": "The 3 functionals agree on the sign. They span 1.65 eV, or 55% of r²SCAN+rVV10's value.", "log10_of_the_desorption_rate_per_s": {"about": "Only an estimate, which takes the binding energy for the barrier. Its prefactor of 1e16 per second is assumed, and could be off by two or three powers of ten. Each 0.1 eV of error in the energy is about another, and r²SCAN+rVV10 mostly binds too strongly, so the true rate is probably higher, and may lie outside the range. A reaction may come first.", "150 °C": {"r²SCAN+rVV10": -20, "range_over_the_functionals": [-20, 0]}, "300 °C": {"r²SCAN+rVV10": -10, "range_over_the_functionals": [-10, 4]}}, "in_r²SCAN+rVV10": {"geometry": {"about": "A bond here is a distance within 0.4 Å of the sum of two covalent radii, or 0.3 Å with H.", "binding": "Its Ti is bonded to 1 Rh of the surface; 2 of its Cl are each bonded to 1 Rh of the surface; 2 of its Cl are each bonded to 2 Rh of the surface.", "bonds_to_the_surface": {"adsorbate Ti (which had bonds to 4 Cl) to surface Rh": {"ang": [2.12], "bond_index_ICOBI": [1.51]}, "adsorbate Cl (which had bonds to 1 Ti) to surface Rh": {"ang": [2.46, 2.47, 2.52, 2.55, 2.56, 2.56], "bond_index_ICOBI": [0.26, 0.26, 0.2, 0.19, 0.18, 0.18]}}, "height_of_its_lowest_Ti_over_the_outermost_Rh_ang": 2.09, "its_most_changed_bonds_free_and_adsorbed_ang": {"Ti–Cl": [[2.172, 2.455], [2.172, 2.446], [2.172, 2.389], [2.172, 2.388]]}, "largest_move_in_the_slab_but_for_H_ang": {"Rh": 0.1}, "shortest_distance_to_its_periodic_images_ang": 6.01}, "parts_of_the_energy_eV": {"straining_the_slab": 0.23, "straining_the_adsorbate": 3.28, "between_its_periodic_images_without_the_slab": 0.0, "joining_the_two_in_those_shapes": -6.52}, "rVV10's_term_within_the_whole_eV": -0.84, "bader_charges_e": {"net_on_the_adsorbate's_atoms": -0.52, "at_its_closest_bonds_before_and_after": {"adsorbate Ti (which had bonds to 4 Cl)": [2.03, 1.73], "adsorbate Cl (which had bonds to 1 Ti)": [-0.51, -0.57], "surface Rh": [-0.06, -0.28]}}, "dipole_of_the_free_adsorbate_debye": 0.0, "work_function_clean_and_covered_eV": [5.23, 4.98], "d_band_centre_of_the_clean_site_from_the_fermi_level_eV": {"Rh": -1.91}, "vibrations": {"about": "Harmonic and unscaled. The slab is fixed but for atoms bonded to the adsorbate (unless 6.5 or more times as heavy as their partner), so some modes are partly the slab's. The zero-point change is with all of it fixed. The adsorbed list has only modes with over 12% of their kinetic energy on the adsorbate. Modes against the surface are rough, and those under 100 cm⁻¹ aren't listed.", "free_per_cm": [505, 502, 502, 384, 133, 133, 133, 113, 113], "adsorbed_per_cm": [346, 323, 276, 261, 221, 202, 187, 180, 171, 163, 161, 154, 149, 147, 139, 131, 130, 125, 124, 118, 112, 110, 106], "change_of_zero_point_energy_on_adsorption_eV": 0.0}, "other_relaxed_structures": [{"binding": "Its Ti is bonded to 3 Rh of the surface; 2 of its Cl are each bonded to 1 Rh of the surface; 2 of its Cl are each bonded to 2 Rh of the surface.", "closest_bonds": ["adsorbate Ti (which had bonds to 4 Cl) to surface Rh, 2.17 Å", "adsorbate Ti (which had bonds to 4 Cl) to surface Rh, 2.92 Å"], "energy_from_the_same_zero_eV": -2.96}], "structure": {"about": "In Å, from the slab's nearest atom, with z along the outward normal.", "cell_ang": [[10.714, 0.0, 0.0], [-5.357, 9.279, 0.0], [0.0, 0.0, 27.0]], "adsorbate": ["Ti 0.06 0.01 2.12", "Cl -1.15 2.03 2.54", "Cl 2.17 1.24 2.21", "Cl -2.06 -1.22 2.21", "Cl 1.21 -2.04 2.54"], "nearest_atoms_of_the_slab": ["Rh 0.00 0.00 0.00", "Rh 1.37 -2.36 0.10", "Rh -1.36 2.35 0.10", "Rh -1.38 -2.36 0.06", "Rh 2.71 0.00 0.05", "Rh 1.35 2.34 0.05", "Rh -2.73 -0.01 0.05", "Rh 4.06 2.34 -0.02", "Rh -4.05 -2.34 -0.01", "Rh 4.04 -2.33 0.01", "Rh 0.01 4.65 0.00", "Rh 0.00 -4.65 0.00", "Rh -4.03 2.33 0.01"]}}, "as_the_other_functionals_relaxed_it": {"rev-vdW-DF2": {"lattice_longer_by_percent": 0.6, "bond_from_its_Ti_to_Rh_ang": 2.14}, "vdW-DF2": {"lattice_longer_by_percent": 4.3, "binding": "Its Ti is bonded to 1 Rh of the surface; 4 of its Cl are each bonded to 1 Rh of the surface.", "bond_from_its_Ti_to_Rh_ang": 2.2}}, "orbital_levels_from_the_vacuum_eV": {"about": "An empty level within 1.2 eV of the vacuum is left out.", "r²SCAN+rVV10": {"free_adsorbate": {"highest_filled": -8.6, "lowest_empty": -4.53}}}, "runs_below": "They are those on the slab with its adsorbate, and any that ran out of memory. The references' had like inputs, and are left out with their warnings. The first steps were stopped after six on purpose, which the DFT code can call a failure.", "run_times": ["relaxations with a learned potential, and not DFT (69 atoms): 39 s on one shared H100.", "search for poses with the learned potential PET-MAD-S 1.6.0 and D3 (69 atoms): 545 s on 16 vCPUs (Intel Xeon).", "r²SCAN+rVV10 first steps from several poses in the DFT code, 3 runs (69 atoms): 576 to 635 s each on 8 vCPUs (AMD EPYC, Intel Xeon).", "r²SCAN+rVV10 relaxation, 4 runs (69 atoms): 128 to 220 s each on 8 vCPUs (AMD EPYC).", "r²SCAN+rVV10 forces at displaced structures, for vibrations, in the DFT code (69 atoms): 6,476 s on 8 vCPUs (Intel Xeon).", "r²SCAN+rVV10 single point, 2 runs (69 atoms): 319 to 651 s each on 8 vCPUs (AMD EPYC).", "rev-vdW-DF2 relaxation (69 atoms): 291 s on 8 vCPUs (Intel Xeon).", "rev-vdW-DF2 single point (69 atoms): 88 s on 8 vCPUs (AMD EPYC).", "vdW-DF2 relaxation (69 atoms): 616 s on 8 vCPUs (Intel Xeon).", "vdW-DF2 single point (69 atoms): 99 s on 8 vCPUs (AMD EPYC)."]}